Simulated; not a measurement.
{"what": "The least recoil energy that knocks O off a surface, as in sputtering and in the ion step of plasma atomic layer etching", "surface": "bare α-MoO₃(010)", "kick": "It's given to the O atom, along the outward normal.", "series": "Other records change the material, its ending, the modifier, its coverage, the kicked atoms or the angle.", "method": "Born–Oppenheimer molecular dynamics in plane-wave PAW DFT, with r²SCAN in VASP, a cutoff of 400 eV and no dipole correction. It has Γ alone, Gaussian smearing of 0.08 eV, whose free energy it follows, and the PAW files Mo and O.", "search": "The kicked atoms are given one common velocity, and the rest start still, at 0 K. Velocity Verlet moves them on VASP's forces, with no thermostat and a time step that keeps each move under about 0.1 Å. As bonds stretch, the electrons are solved again from spin-polarised starts, and a lower state is taken. A trial near the threshold then goes back to about where that state became the lower. The energy that it still gains is added to the outward motion of the kicked atoms and their ligands. A trial ends once the leading atom has turned back, or has come clear, with whatever it carries, by 2.5 Å more than the covalent radii's sum and at least 4 Å, or by 0.8 Å less once it's over the whole slab and pulled by under 0.2 eV/Å. One that does neither in 1.6 ps or 700 steps, or that nears the slab's next image, counts as not leaving. One that is clear counts as leaving if it has energy to spare. That is its kinetic energy along the normal, less the binding that remains and the numerical drift of the total energy, of which a hot molecule, or one with atoms that weren't kicked, is charged only its rise's share. The binding comes from the slab and the fragment calculated apart, each neutral and as it stands. Kicks are tried until one that takes it off and one that doesn't lie within 6%. That assumes that a stronger kick never does less, which can fail where the atom runs into others or can take them with it. Where that seemed likely, a weaker kick was tried too.", "limits": "This is one site and one direction, and counts only the first flight. What leaves is taken to be neutral, and the electrons stay in their lowest state that was found. Their total spin is free to change, which a real flight may be too quick for, and would then cost more. There are no vibrations, which would spread the threshold, and no spin–orbit coupling, which would lower it for a heavy open-shell atom. It isn't the ion energy at which sputtering begins, since an ion passes on only part of its energy, and that has to be turned outwards.", "check_against_measurements": "Three thresholds in r²SCAN were checked against electron-beam damage. A threshold's largest part is the energy to free an atom, which was checked by 24 elements' cohesive energies, without zero-point or spin–orbit terms. In r²SCAN those are a mean of 0.36 eV (6%) off, and the differences between elements 0.51 eV (25%), of which 94% have the right sign. The three thresholds meet the marks that were set beforehand, and those differences miss theirs, of 20%. Neither check has a surface of this sort, so it's unchecked.", "slab": "Mo₁₈O₅₄, over 129 Å². The slab was cut from the bulk crystal, with one double layer of octahedra, of which the lower Mo and two in three of their O are held. The face's indices are those of the setting Pbnm. The slab is one sheet, which is too thin for a step that removes Mo. Its lattice is r²SCAN+rVV10's, from our DFT code. Its free atoms were relaxed in r²SCAN in VASP, to a largest force of 0.03 eV/Å.", "the_kicked_atoms": {"about": "In r²SCAN, before the kick. Bonds are judged by distance, up to 1.25 times the covalent radii's sum, but none is counted between a compound's cations, and only one for an H on a non-metal. Bader's charges scatter by about 0.1 e between like atoms.", "kicked_mass_Da": 16.0, "depth_of_the_O_under_the_highest_atom_Å": 0.0, "bonds_to_the_rest_Å": {"O–Mo": [1.69]}, "Bader_charges_e": {"the_kicked_O": -0.6, "mean_of_the_atoms_that_hold_it": {"Mo": 2.46}}, "the_slab's_gap_on_these_k_points_eV": 2.36}, "trials_in_r²SCAN": [{"kick_eV": 7.051, "outcome": "the O turned back", "after_fs": 127, "steps_calculated": 52, "highest_rise_Å": 2.09, "gained_by_changes_of_spin_state_eV": 0.02, "drift_of_the_total_energy_%_of_the_kick": 0.7}, {"kick_eV": 7.439, "outcome": "O leaves", "after_fs": 64, "steps_calculated": 32, "highest_rise_Å": 2.44, "kinetic_energy_along_the_normal_eV": 0.35, "binding_that_remains_eV": 0.04, "spare_eV": 0.25, "gained_by_changes_of_spin_state_eV": 0.02, "drift_of_the_total_energy_%_of_the_kick": 0.7}, {"kick_eV": 9.837, "outcome": "O leaves", "after_fs": 33, "steps_calculated": 27, "highest_rise_Å": 2.4, "kinetic_energy_along_the_normal_eV": 2.88, "binding_that_remains_eV": 0.05, "spare_eV": 2.76, "gained_by_changes_of_spin_state_eV": 0.26, "drift_of_the_total_energy_%_of_the_kick": 0.6}], "the_slowest_flight_that_left": {"about": "In r²SCAN, after the kick of 7.439 eV. The rise, the kinetic energy and the pull are along the normal, for the centre of mass of the kicked atoms with any ligands that hung on them, less any that have broken away. Their moment is that within the PAW spheres, which hold only part of it.", "columns": ["fs", "rise_Å", "kinetic_energy_eV", "the_cell's_potential_energy_eV", "pull_back_eV_per_Å", "moment_μB"], "rows": [[6.2, 0.53, 4.37, 3.05, 6.25, 0.74], [14.95, 1.05, 2.01, 5.25, 3.24, 1.14], [28.15, 1.57, 0.85, 6.31, 1.33, 1.37], [45.93, 2.05, 0.46, 6.61, 0.43, 1.5]], "hardest_pull_eV_per_Å": 7.8, "at_a_rise_of_Å": 0.44, "as_O_comes_clear": {"angle_from_the_normal_deg": 7, "kinetic_energy_of_its_sideways_motion_eV": 0.01, "kinetic_energy_of_the_slab_eV": 0.42, "largest_move_of_an_atom_of_the_slab_Å": 0.61}}, "tests_of_the_method": {"The frozen removal energy in r²SCAN on a shifted 2×2 mesh": {"eV": 6.93, "difference_eV": 0.12, "difference_%": 1.7}, "The frozen removal energy in r²SCAN with harder or semicore PAW files at 600 eV": {"eV": 7.17, "difference_eV": 0.35, "difference_%": 5.2}}, "structure": {"about": "In Å, with atoms counted from 0.", "cell": [[11.036, 0.0, 0.0], [0.0, 11.71, 0.0], [0.0, 0.0, 20.2]], "symbols": ["O", "O", "O", "O", "O", "O", "O", "O", "O", "Mo", "Mo", "Mo", "Mo", "Mo", "Mo", "Mo", "Mo", "Mo", "O", "O", "O", "O", "O", "O", "O", "O", "O", "O", "O", "O", "O", "O", "O", "O", "O", "O", "O", "O", "O", "O", "O", "O", "O", "O", "O", "O", "O", "O", "O", "O", "O", "O", "O", "O", "Mo", "Mo", "Mo", "Mo", "Mo", "Mo", "Mo", "Mo", "Mo", "O", "O", "O", "O", "O", "O", "O", "O", "O"], "positions": [[2.754, 3.767, 2.0], [2.754, 7.671, 2.0], [2.754, 11.574, 2.0], [6.432, 3.767, 2.0], [6.432, 7.671, 2.0], [6.432, 11.574, 2.0], [10.11, 3.767, 2.0], [10.11, 7.671, 2.0], [10.11, 11.574, 2.0], [2.754, 3.602, 3.657], [2.754, 7.505, 3.657], [2.754, 11.408, 3.657], [6.432, 3.602, 3.657], [6.432, 7.505, 3.657], [6.432, 11.408, 3.657], [10.111, 3.602, 3.657], [10.111, 7.505, 3.657], [10.111, 11.408, 3.657], [2.754, 1.868, 3.876], [2.754, 5.771, 3.876], [2.754, 9.674, 3.876], [6.432, 1.868, 3.876], [6.432, 5.771, 3.876], [6.432, 9.674, 3.876], [10.111, 1.868, 3.876], [10.111, 5.771, 3.876], [10.111, 9.674, 3.876], [0.914, 11.715, 4.212], [0.914, 3.909, 4.212], [0.914, 7.812, 4.212], [4.593, 11.715, 4.212], [4.593, 3.909, 4.212], [4.593, 7.812, 4.212], [8.271, 11.715, 4.212], [8.271, 3.909, 4.212], [8.271, 7.812, 4.212], [2.754, 11.689, 6.082], [2.754, 3.882, 6.082], [2.754, 7.785, 6.082], [6.432, 11.689, 6.082], [6.432, 3.882, 6.082], [6.432, 7.785, 6.082], [10.111, 11.689, 6.082], [10.111, 3.882, 6.082], [10.111, 7.785, 6.082], [0.914, 2.024, 6.366], [0.914, 5.927, 6.365], [0.914, 9.83, 6.366], [4.593, 2.024, 6.366], [4.593, 5.927, 6.365], [4.592, 9.831, 6.366], [8.271, 2.024, 6.365], [8.271, 5.927, 6.365], [8.271, 9.831, 6.366], [0.916, 0.27, 6.628], [0.916, 4.173, 6.629], [0.915, 8.077, 6.629], [4.594, 0.27, 6.628], [4.594, 4.174, 6.628], [4.594, 8.077, 6.628], [8.273, 0.27, 6.628], [8.273, 4.173, 6.628], [8.273, 8.077, 6.629], [0.915, 0.144, 8.312], [0.915, 4.048, 8.312], [0.915, 7.949, 8.312], [4.593, 0.144, 8.312], [4.594, 4.047, 8.312], [4.593, 7.95, 8.312], [8.272, 0.144, 8.311], [8.272, 4.047, 8.311], [8.272, 7.95, 8.311]], "held_atoms": [0, 1, 2, 3, 4, 5, 6, 7, 8, 9, 10, 11, 12, 13, 14, 15, 16, 17, 18, 19, 20, 21, 22, 23, 24, 25, 26], "kicked_atoms": [63], "direction_of_the_kick": [0, 0, 1], "moves_of_over_0.2_Å_by_the_end_of_the_trial_at_7.439_eV": {"O 36": [-0.03, -0.04, 0.23], "O 42": [0.03, -0.04, 0.23], "O 45": [0.0, -0.12, 0.6], "O 47": [0.0, 0.06, 0.34], "Mo 54": [0.0, -0.09, 0.21], "O 63": [0.0, 0.15, 2.44]}}, "run_times": ["r²SCAN relaxation in VASP (72 atoms): 1,093 s on 16 vCPUs (Intel Xeon).", "single point in VASP (r²SCAN), 8 runs (71 to 72 atoms): 113 to 691 s each on 16 vCPUs (AMD EPYC, Intel Xeon).", "single points of a free atom or molecule in VASP, in several spin states (r²SCAN), 2 runs (1 atoms): 37 to 46 s each on 16 vCPUs (AMD EPYC).", "a leg of a r²SCAN trajectory in VASP, 3 runs (72 atoms): 2,610 to 4,802 s each on 16 vCPUs (AMD EPYC, Intel Xeon).", "single points in VASP (r²SCAN, r²SCAN+rVV10, PBEsol, RPBE), 2 runs (71 to 72 atoms): 174 to 251 s each on 16 vCPUs (AMD EPYC, Intel Xeon).", "single points of a free atom or molecule in VASP, in several spin states (r²SCAN, r²SCAN+rVV10, PBEsol, RPBE) (1 atoms): 45 s on 16 vCPUs (AMD EPYC).", "r²SCAN single point in VASP, with Bader's charges by critic2 (72 atoms): 171 s on 16 vCPUs (AMD EPYC).", "single points in VASP (r²SCAN, HSE06), 2 runs (71 to 72 atoms): 468 to 1,028 s each on 16 vCPUs (AMD EPYC).", "single points of a free atom or molecule in VASP, in several spin states (r²SCAN, HSE06) (1 atoms): 55 s on 16 vCPUs (AMD EPYC)."]}